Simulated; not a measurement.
{"formula": "PbIBr2", "space_group": "C2/m", "property": "Bader charges", "method": {"name": "r²SCAN+rVV10, with Bader's analysis of the density", "program": "our DFT code", "known_error": "In our tests on over 100 crystals, our DFT code's and VASP's mean charges of an element differed by 0.01 e in the median, and by about 0.3 e at most, in perchlorates, where our DFT code's match a calculation with all the electrons."}, "notes": ["A Bader charge is not an oxidation state: in a salt it's usually smaller, and in an alloy it also counts how the atoms share the space.", "Our own script averages the atoms' charges, and gives any maximum of the density on a bond between two like atoms of a non-metal or metalloid to those atoms.", "The values leave out spin–orbit coupling.", "The remaining notes are on the crystal's structure and ground state.", "The gap of a halide in r²SCAN+rVV10 is typically 25 to 35% too narrow, by our tests.", "With spin–orbit coupling a gap in r²SCAN+rVV10 is usually too narrow, so it needn't be nearer the real one than the gap without."], "structure": {"cell": {"a": 20.1, "b": 4.448, "c": 8.098, "beta": 117.97}, "sites": [["Pb", "4i", 0.2262, 0, 0.233], ["I", "4i", 0.0402, 0, 0.9034], ["Br", "4i", 0.1737, 0, 0.7835], ["Br", "4i", 0.3413, 0, 0.6326]], "relaxed_in": "r²SCAN+rVV10", "starting_structure": "a calculated one from the Alexandria database"}, "values": {"mean_charges_e": {"Pb": 1.19, "I": 0.0, "Br": -0.6}, "mean_basin_volumes_Å3": {"Pb": 25.0, "I": 45.5, "Br": 37.9}}, "ground_state": {"method": "r²SCAN+rVV10", "program": "our DFT code", "energy_above_hull_meV_per_atom": 49, "magnetic_order": "none"}, "notes_on_the_results": {"notes": ["The basins leave out 8% of the cell, where the density is under 0.001 electrons per bohr³."]}, "run_times": {"this_property": ["Our DFT code, r²SCAN+rVV10 single point with Bader charges (8 atoms, 135 k-points): 55 s on 4 vCPUs (Intel Xeon)."]}}